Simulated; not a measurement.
{"formula": "Al4CON2", "space_group": "I-42m", "property": "surface energy and band edges", "of": {"face": "(1 0 1)", "termination": "half a plane of O, with Al at 0.51 Å beneath it as cut"}, "method": {"name": "r²SCAN on a slab, with HSE06 for the band edges that are marked so", "program": "dft", "known_error": "In our tests on ten faces, ionisation energies were on average 0.4 eV off in HSE06 and 0.8 in r²SCAN, and up to 1.1 and 1.7 too low (MgO), and seven faces' affinities 0.3 and 0.4 eV off on average, and up to 0.9 and 1.2; the surface energy is untested."}, "notes": ["The band edges are the crystal's own, and leave out the face's states in the gap.", "The cut leaves half of one plane on each side, and a face that ends in a whole plane can have very different values.", "The cut breaks 9.1 Al–N (1.90 Å) and 9.1 Al–O (1.96 Å) bonds per nm², for the two new faces together.", "The slab is bare and stoichiometric. A learned potential (PET-OMat) chose its cut and starting positions, from which r²SCAN relaxed it, with its middle held. A reconstruction may have been missed.", "The remaining notes are on the crystal's structure and ground state.", "The gap in r²SCAN is typically 20 to 30% too narrow, by our tests."], "values": {"surface_energy_J_per_m2": 2.79, "ionisation_energy_eV": 5.46, "electron_affinity_eV": 2.98, "ionisation_energy_hse06_eV": 5.84, "electron_affinity_hse06_eV": 2.83, "gap_at_face_eV": 1.25, "filled_surface_states_above_valence_top_eV": 0.31, "empty_surface_states_below_conduction_bottom_eV": 0.91, "tensile_surface_stress_averaged_over_directions_N_per_m": -2.3, "outer_atoms_move_out_from_slab_middle_A": {"O": -0.08}}, "structure": {"cell": {"a": 4.391, "c": 8.96}, "sites": [["Al", "8i", 0.2441, 0.2441, 0.1277], ["C", "2a", 0, 0, 0], ["O", "2b", 0, 0, 0.5], ["N", "4d", 0, 0.5, 0.25]], "relaxed_in": "r²SCAN", "starting_structure": "a calculated one from the Alexandria database", "slab": {"atoms": 80, "thickness_A": 19.7, "surface_cell": {"a": 4.39, "b": 9.98, "gamma": 90.0}}}, "ground_state": {"method": "r²SCAN", "program": "dft", "energy_above_hull_meV_per_atom": 72, "magnetic_order": "none"}, "notes_on_the_results": {"notes": ["Another cut of this face gives 2.7 J/m², as the mean of its two sides."]}, "run_times": {"this_property": ["The learned potential PET-OMat, first guess at the structure, which DFT may not use (8 atoms): 9 s on 4 vCPUs (Intel Xeon).", "The learned potential PET-OMat, screening and relaxations of candidate slabs, 4 runs (at most 128 atoms): from 54 s (1 face) to 4.7 min (13 faces) on 16 vCPUs, summing to 7.9 min.", "r²SCAN single point, 16 runs: from 7 s (48 atoms, 16 k-points, cell with vacuum) to 1.8 min (80 atoms, 70 k-points, cell with vacuum) on 16 vCPUs, summing to 8.0 min.", "r²SCAN single point, 12 runs: from 5 s (8 atoms, 128 k-points) to 87 s (8 atoms, 2,210 k-points) on 4 vCPUs (AMD EPYC), summing to 5.0 min.", "r²SCAN relaxation in a fixed cell, 8 runs (cell with vacuum): from 10 s (32 atoms, 9 k-points, 5 steps) to 40 s (88 atoms, 8 k-points, 5 steps) on 16 vCPUs (AMD EPYC), summing to 2.6 min.", "r²SCAN single point with band energies, 4 runs (cell with vacuum): from 16 s (48 atoms, 16 k-points, bands at 24 k-points) to 51 s (88 atoms, 10 k-points, bands at 21 k-points) on 16 vCPUs (AMD EPYC), summing to 2.7 min.", "r²SCAN single point with band energies, 2 runs (8 atoms, bands at 1 k-point): 5 s (147 k-points) and 5 s (75 k-points) on 4 vCPUs (AMD EPYC).", "HSE06 single point with band energies (8 atoms, 147 k-points, bands at 3 k-points): 8 s on 16 vCPUs (AMD EPYC).", "HSE06 single point, 4 runs (cell with vacuum): from 18 s (32 atoms, 9 k-points) to 42 s (48 atoms, 6 k-points) on 16 vCPUs (AMD EPYC), summing to 2.2 min.", "Together these used 6.6 vCPU-hours.", "These runs were for 6 cuts of its faces together."]}}